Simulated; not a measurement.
{"formula": "GaAl3P4", "space_group": "P-43m", "property": "a dopant's or impurity's charge states, levels and formation energy", "of": {"defect": "B on P's site"}, "series": ["Guests on P's site in GaAl3P4 (P-43m)", "B on P's site in different crystals"], "results": {"r²SCAN": {"method": {"name": "r²SCAN supercell at one k-point, searched from several starting structures in PBEsol, corrected for its size, and set against HSE06's band edges, with the energies of the states that are stable or nearly so from a larger supercell of 96 atoms", "program": "VASP 6.6.1 for the supercells and the alignment of the band edges, and our DFT code for the host's permittivities, gap in HSE06 and competing phases, with our own scripts for the search, the relaxations and the size correction", "known_error": "As it's run here, against 16 measured levels of s and p elements on a site (12 in Si or Ge), this method was 0.09 eV off on average, or 7% of the gap (34% at worst), where guessing mid-gap is 31% off. That passed our mark. It gave no value for 2 more. The tests of the method as it's run here weren't blind: the calculation, and our rules for which values count, were refined after results on those cases had been seen, though nothing was fitted to them. Localised holes have come out as much as 0.8 eV too deep, which for Zn in Ga₂O₃ was 108% of the measured depth. Formation energies were checked only for 8 interstitial 3d metals in Si, and were 0.43 eV (16%) from measured ones on average, and mostly too low.", "formation_energies": "They are VASP's, all lowered by 0.02 eV, which is our DFT code's difference from it on single points at a charge of −2, each with its own elements. That is because VASP's PAW files here are lighter."}, "values": {"host_band_gap_in_HSE06_eV": 2.31, "stable_charges": [1, 0, -1, -2], "transition_levels": [{"charges": "+1/0", "above_valence_band_eV": 0.08, "below_conduction_band_eV": 2.23}, {"charges": "0/-1", "above_valence_band_eV": null, "below_conduction_band_eV": null}, {"charges": "-1/-2", "rests_on": "the carrier's orbital in the distorted cell without it, which avoids self-interaction", "above_valence_band_eV": 1.25, "below_conduction_band_eV": 1.05, "kind": "hole localised at the defect"}], "formation_energy_with_fermi_level_at_valence_band_top_eV": {"+4": 3.92, "+3": 3.75, "+2": 3.67, "+1": 3.28, "0": 3.35, "-1": 4.04, "-2": 5.29}, "formation_energy_with_fermi_level_in_mid_gap_eV": 2.88, "growth_for_these_energies": {"favours_the_defect": "most", "chemical_potentials_from_elements_at_0_K_eV": {"B": -0.2, "P": -1.05}, "in_equilibrium_with": ["elemental Ga", "solid B₆P from the Materials Project", "solid GaP from the Materials Project"]}, "unpaired_electrons": {"+1": 3, "0": 2, "-1": 1, "-2": 0}}, "bader_charges": {"method": "Bader's partition of r²SCAN's density in our DFT code, on VASP's structures and spins, in units of e. They are usually much smaller than formal charges.", "by_the_cell's_charge": {"+1": {"guest": -1.44, "atom_that_it_replaces": -1.89, "nearest_neighbours": [{"element": "Ga", "count": 1, "mean_charge": 0.85, "in_the_perfect_crystal": 0.93}, {"element": "Al", "count": 3, "mean_charge": 2.13, "in_the_perfect_crystal": 2.21}]}, "0": {"guest": -1.77, "atom_that_it_replaces": -1.89, "nearest_neighbours": [{"element": "Ga", "count": 1, "mean_charge": 0.82, "in_the_perfect_crystal": 0.93}, {"element": "Al", "count": 3, "mean_charge": 2.13, "in_the_perfect_crystal": 2.21}]}, "−2": {"guest": -2.45, "atom_that_it_replaces": -1.89, "nearest_neighbours": [{"element": "Ga", "count": 1, "mean_charge": 0.76, "in_the_perfect_crystal": 0.93}, {"element": "Al", "count": 3, "mean_charge": 2.13, "in_the_perfect_crystal": 2.21}]}}}, "second_code": {"method": "Our DFT code repeated the stable states in r²SCAN as single points on VASP's structures and spins, with its own PAW files and its own energies of the elements. It then searched each for a lower electronic state, with the spin free and the atoms held. The structures, the band edges, any change in a larger supercell and any hydrogen-like estimate are taken from the first calculation, so those aren't checked. For a localised carrier only the closed shell at its structure was repeated, since its energy is taken from that.", "levels_above_valence_band": {"(+1/0)": {"VASP_eV": 0.08, "dft_eV": 0.08, "difference_as_percent_of_the_gap": 0.1}, "(−1/−2)": {"VASP_eV": 1.25, "dft_eV": 1.23, "difference_as_percent_of_the_gap": -0.9}}, "formation_energy_from_the_elements_in_mid_gap": {"VASP_eV": 3.75, "dft_eV": 3.73, "difference_as_percent": -0.5}, "search_by_charge": {"+1": "It found no state more than 0.05 eV lower.", "0": "It found no state more than 0.05 eV lower.", "−2": "It found no state more than 0.05 eV lower."}}}, "HSE06": {"method": {"name": "HSE06 supercell at one k-point, with the atoms relaxed from where r²SCAN left them after a search in PBEsol, and corrected for its size, with r²SCAN's changes of energy in a larger supercell of 96 atoms", "program": "Our DFT code, after the semilocal runs in VASP 6.6.1, with our own scripts for the search, the relaxations and the size correction", "known_error": "As it's run here, against 18 measured levels of s and p elements on a site (13 in Si or Ge), this method was 0.08 eV off on average, or 9% of the gap (36% at worst), and mostly too high, where guessing mid-gap is 32% off. That passed our mark. The tests of the method as it's run here weren't blind: the calculation, and our rules for which values count, were refined after results on those cases had been seen, though nothing was fitted to them. It usually binds a localised hole less deeply than the study in r²SCAN does."}, "values": {"host_band_gap_eV": 2.31, "stable_charges": [0, -1, -2], "transition_levels": [{"charges": "0/-1", "above_valence_band_eV": 0.55, "below_conduction_band_eV": 1.75}, {"charges": "-1/-2", "above_valence_band_eV": 1.19, "below_conduction_band_eV": 1.11}], "capture_of_a_carrier": {"charge_before": -1, "captures": "electron", "zero_phonon_line_eV": 1.11, "relaxation_energy_eV": 0.36, "mean_phonon_energy_meV": 47, "huang_rhys_factor": 7.6, "classical_barrier_to_nonradiative_capture_eV": 0.4, "emission_peak_if_radiative_eV": 0.76, "emission_width_at_300_K_eV": 0.36}}}, "DD-RSH-CAM": {"method": {"name": "DD-RSH-CAM supercell at one k-point, with the atoms relaxed from where r²SCAN left them after a search in PBEsol, and corrected for its size, with r²SCAN's changes of energy in a larger supercell of 96 atoms", "program": "Our DFT code, after the semilocal runs in VASP 6.6.1, with our own scripts for the search, the relaxations and the size correction", "known_error": "As it's run here, against 16 measured levels of s and p elements on a site (13 in Si or Ge), this method was 0.10 eV off on average, or 10% of the gap (42% at worst), and mostly too high, where guessing mid-gap is 31% off. That passed our mark. It gave no value for 2 more. The tests of the method as it's run here weren't blind: the calculation, and our rules for which values count, were refined after results on those cases had been seen, though nothing was fitted to them. Localised holes have come out over 1 eV too deep, which for Li in MgO is over 150% of the measured depth."}, "values": {"host_band_gap_eV": 2.46, "stable_charges": [1, 0, -1, -2], "transition_levels": [{"charges": "+1/0", "above_valence_band_eV": 0.13, "below_conduction_band_eV": 2.33}, {"charges": "0/-1", "above_valence_band_eV": 0.68, "below_conduction_band_eV": 1.78}, {"charges": "-1/-2", "above_valence_band_eV": 1.3, "below_conduction_band_eV": 1.16}], "capture_of_a_carrier": {"charge_before": -1, "captures": "electron", "zero_phonon_line_eV": 1.16, "relaxation_energy_eV": 0.36, "mean_phonon_energy_meV": 46, "huang_rhys_factor": 7.7, "classical_barrier_to_nonradiative_capture_eV": 0.46, "emission_peak_if_radiative_eV": 0.81, "emission_width_at_300_K_eV": 0.36}}}}, "agreement": "The functionals r²SCAN, HSE06 and DD-RSH-CAM agree that this defect can turn negative (an acceptor level), but not on whether it can also turn positive (a donor level): in r²SCAN and DD-RSH-CAM it is stable at a charge of +1, 0, −1 and −2; in HSE06 at 0, −1 and −2. A level counts here however deep it is, and needn't dope the crystal. Of the levels that can be compared, (0/−1) differs most: HSE06 and DD-RSH-CAM put it 24% and 28% of the way up their gaps, and differ by 4% of the gap. Levels that aren't settled in r²SCAN are left out of this comparison, and may differ more. These results aren't independent: the hybrids start from r²SCAN's structures and spins, or from each other's, and try no other charge, and r²SCAN takes HSE06's band edges.", "formation_energy_from_the_elements_in_mid_gap": {"about": "The guest comes from its element at 0 K, and any atom that it replaces returns to its own, so no compound limits their chemical potentials. The Fermi level is in the middle of HSE06's gap, and each method has its own lowest charge there. The elements have r²SCAN's structures and magnetic orders in each method, but for weak moments and moves worth under 0.05 eV, and any change that r²SCAN found in a larger supercell is added in each. Unless it's noted otherwise, the r²SCAN and rev-vdW-DF2 values are VASP's, shifted by our DFT code's difference from it on single points in r²SCAN. The HSE06 value comes from the same code and supercells as its levels, with no dispersion forces. The rev-vdW-DF2 value comes from single points in VASP on r²SCAN's structures and spins, at each charge within 0.5 eV of the lowest in r²SCAN. HSE06's and rev-vdW-DF2's formation energies haven't been checked against measurements.", "r²SCAN": {"program": "VASP, shifted towards our DFT code", "charge": -1, "energy_eV": 3.73}, "HSE06": {"program": "our DFT code", "charge": -1, "energy_eV": 3.8, "by_charge_with_fermi_level_at_valence_band_top_eV": {"0": 4.4, "−1": 4.96, "−2": 6.15}}, "rev-vdW-DF2": {"no_value": "In r²SCAN the state in mid-gap has a localised carrier that this functional isn't expected to hold, so it wasn't run."}, "agreement": {"on_the_sign": "they agree", "spread_eV": 0.07, "spread_as_percent_of_the_mean_size": 2}}, "explaining_quantities": {"about": "These are for the first supercell, and the charges that came out stable, except those whose energy is only an estimate. Each functional relaxes from the last one's structure, and stops once it's predicted to gain under 8 meV more (16 in r²SCAN, after its first step), so distances may be a few hundredths of an Å off its own minimum, or still the last one's. One k-point can split bonds that should be equal, by as much as 6% for a soft centre in a narrow gap, and so a splitting of that size doesn't show a real distortion. A guest's move off its site may be false too. Orbitals are Kohn–Sham ones at the supercell's one k-point, which misses the band edges, and count from that functional's own valence-band top with no correction for the cell's charge, so they aren't transition levels. The nearest atoms needn't all be bonded.", "host_band_edges_on_r²SCAN's_structure_with_the_mean_potentials_aligned": {"r²SCAN": {"valence_band_top_eV": 0.0, "conduction_band_bottom_eV": 1.94}, "HSE06": {"valence_band_top_eV": -0.29, "conduction_band_bottom_eV": 2.02}}, "host_static_permittivity_in_r²SCAN_principal_values": [10.0, 10.0, 10.0], "r²SCAN": {"moments_and_shares": "within VASP's atomic spheres", "nearest_atoms_of_the_replaced_atom_Å": {"Al": [2.37, 2.37, 2.37], "Ga": [2.37]}, "by_charge": {"+1": {"nearest_atoms_Å": {"Ga": [2.27], "Al": [2.32, 2.34, 2.34]}, "guest_off_its_site_Å": 0.05, "largest_move_of_a_host_atom_Å": 0.06, "the_cell's_moment_μB": 3, "moment_on_the_guest_μB": 0.67, "highest_filled_orbital": {"eV": -0.48, "percent_on_the_guest": 7}, "lowest_empty_orbital": {"eV": 0.15, "percent_on_the_guest": 27}}, "0": {"nearest_atoms_Å": {"Ga": [2.13], "Al": [2.21, 2.22, 2.26]}, "guest_off_its_site_Å": 0.07, "largest_move_of_a_host_atom_Å": 0.23, "the_cell's_moment_μB": 2, "moment_on_the_guest_μB": 0.46, "highest_filled_orbital": {"eV": -0.28, "percent_on_the_guest": 17}, "lowest_empty_orbital": {"eV": 0.4, "percent_on_the_guest": 32}}, "-1": {"nearest_atoms_Å": {"Ga": [2.08], "Al": [2.11, 2.16, 2.17]}, "guest_off_its_site_Å": 0.08, "largest_move_of_a_host_atom_Å": 0.28, "percent_of_the_trapped_carrier_on_the_guest": 37}, "-2": {"no_atom_moved_in_this_functional": true, "nearest_atoms_Å": {"Ga": [2.05], "Al": [2.07, 2.07, 2.07]}, "guest_off_its_site_Å": 0.02, "largest_move_of_a_host_atom_Å": 0.34, "the_cell's_moment_μB": 0, "highest_filled_orbital": {"eV": 0.32, "percent_on_the_guest": 33}, "lowest_empty_orbital": {"eV": 2.49, "percent_on_the_guest": 0}}}}, "HSE06": {"moments_and_shares": "Hirshfeld's and Voronoi's, in our DFT code", "nearest_atoms_of_the_replaced_atom_Å": {"Al": [2.37, 2.37, 2.37], "Ga": [2.37]}, "by_charge": {"0": {"nearest_atoms_Å": {"Ga": [2.13], "Al": [2.22, 2.23, 2.28]}, "guest_off_its_site_Å": 0.07, "largest_move_of_a_host_atom_Å": 0.23, "the_cell's_moment_μB": 2, "moment_on_the_guest_μB": 0.74, "highest_filled_orbital": {"eV": -0.31, "percent_on_the_guest": 17}, "lowest_empty_orbital": {"eV": 0.82, "percent_on_the_guest": 33}}, "-1": {"nearest_atoms_Å": {"Ga": [2.08], "Al": [2.11, 2.18, 2.18]}, "guest_off_its_site_Å": 0.09, "largest_move_of_a_host_atom_Å": 0.28, "the_cell's_moment_μB": 1, "moment_on_the_guest_μB": 0.37, "highest_filled_orbital": {"eV": -0.07, "percent_on_the_guest": 27}, "lowest_empty_orbital": {"eV": 1.2, "percent_on_the_guest": 33}}, "-2": {"nearest_atoms_Å": {"Ga": [2.05], "Al": [2.07, 2.07, 2.07]}, "guest_off_its_site_Å": 0.01, "largest_move_of_a_host_atom_Å": 0.33, "the_cell's_moment_μB": 0, "highest_filled_orbital": {"eV": 0.27, "percent_on_the_guest": 29}, "lowest_empty_orbital": {"eV": 2.88, "percent_on_the_guest": 1}}}}, "DD-RSH-CAM": {"moments_and_shares": "Hirshfeld's and Voronoi's, in our DFT code", "nearest_atoms_of_the_replaced_atom_Å": {"Al": [2.37, 2.37, 2.37], "Ga": [2.38]}, "by_charge": {"+1": {"nearest_atoms_Å": {"Ga": [2.3], "Al": [2.32, 2.34, 2.34]}, "guest_off_its_site_Å": 0.03, "largest_move_of_a_host_atom_Å": 0.05, "the_cell's_moment_μB": 3, "moment_on_the_guest_μB": 1.13, "highest_filled_orbital": {"eV": -0.52, "percent_on_the_guest": 6}, "lowest_empty_orbital": {"eV": 0.82, "percent_on_the_guest": 32}}, "0": {"nearest_atoms_Å": {"Ga": [2.15], "Al": [2.22, 2.23, 2.27]}, "guest_off_its_site_Å": 0.06, "largest_move_of_a_host_atom_Å": 0.24, "the_cell's_moment_μB": 2, "moment_on_the_guest_μB": 0.74, "highest_filled_orbital": {"eV": -0.28, "percent_on_the_guest": 18}, "lowest_empty_orbital": {"eV": 1.03, "percent_on_the_guest": 33}}, "-1": {"nearest_atoms_Å": {"Ga": [2.09], "Al": [2.11, 2.17, 2.17]}, "guest_off_its_site_Å": 0.09, "largest_move_of_a_host_atom_Å": 0.28, "the_cell's_moment_μB": 1, "moment_on_the_guest_μB": 0.36, "highest_filled_orbital": {"eV": -0.04, "percent_on_the_guest": 28}, "lowest_empty_orbital": {"eV": 1.39, "percent_on_the_guest": 33}}, "-2": {"nearest_atoms_Å": {"Ga": [2.06], "Al": [2.07, 2.07, 2.07]}, "guest_off_its_site_Å": 0.01, "largest_move_of_a_host_atom_Å": 0.33, "the_cell's_moment_μB": 0, "highest_filled_orbital": {"eV": 0.28, "percent_on_the_guest": 30}, "lowest_empty_orbital": {"eV": 3.05, "percent_on_the_guest": 1}}}}}, "structure": {"host": {"relaxed_in": "r²SCAN", "relaxed_by": "our DFT code", "cell": {"a": 5.473}, "sites": [["Ga", "1a", 0, 0, 0], ["Al", "3c", 0, 0.5, 0.5], ["P", "4e", 0.2502, 0.2502, 0.2502]], "starting_structure": "an ordered model of a disordered alloy, made by putting other elements into a structure from the Materials Project or the Crystallography Open Database and relaxing it with the learned potential PET-OMat"}, "defect_in_r²SCAN": {"supercell_vectors_Å": [[-5.473, -5.473, 5.473], [-5.473, 5.473, 5.473], [-5.473, 0.0, -10.945]], "the_16_nearest_atoms_from_the_guest_by_charge_Å": {"+1": [["Ga", -1.32, -1.31, -1.3], ["Al", 1.36, -1.3, 1.36], ["Al", 1.37, 1.37, -1.31], ["Al", -1.32, 1.36, 1.37], ["P", 0.03, -2.69, -2.7], ["P", -2.7, 0.04, -2.69], ["P", -2.71, -2.7, 0.05], ["P", 0.02, 2.74, -2.68], ["P", 0.02, -2.69, 2.75], ["P", 2.74, -2.69, 0.02], ["P", -2.7, 2.75, 0.03], ["P", 2.74, 0.03, -2.7], ["P", -2.7, 0.02, 2.76], ["P", 0.03, 2.75, 2.74], ["P", 2.74, 2.75, 0.04], ["P", 2.74, 0.04, 2.75]], "0": [["Ga", -1.36, -1.17, -1.15], ["Al", 1.37, 1.28, -1.17], ["Al", 1.36, -1.18, 1.3], ["Al", -1.33, 1.28, 1.31], ["P", -0.02, -2.63, -2.62], ["P", 0.01, 2.7, -2.6], ["P", 0.03, -2.63, 2.71], ["P", -2.75, 0.05, -2.66], ["P", 2.74, -2.67, 0.03], ["P", 2.75, 0.03, -2.66], ["P", 0.03, 2.71, 2.72], ["P", -2.75, -2.69, 0.07], ["P", -2.73, 2.75, 0.06], ["P", -2.73, 0.03, 2.77], ["P", 2.76, 2.76, 0.06], ["P", 2.76, 0.05, 2.77]], "-1": [["Ga", -1.16, -1.21, -1.23], ["Al", -1.19, 1.21, 1.25], ["Al", 1.38, 1.16, -1.2], ["Al", 1.38, -1.17, 1.18], ["P", 0.1, 2.65, -2.66], ["P", 0.1, -2.67, 2.65], ["P", -2.65, 2.7, 0.02], ["P", -2.64, -2.72, -0.01], ["P", -2.65, -0.02, -2.73], ["P", -2.67, 0.01, 2.73], ["P", 0.06, 2.7, 2.7], ["P", 0.05, -2.71, -2.72], ["P", 2.8, 2.7, -0.01], ["P", 2.79, -2.71, -0.02], ["P", 2.8, 0.01, 2.71], ["P", 2.8, -0.01, -2.73]], "-2": [["Ga", -1.17, -1.19, -1.19], ["Al", 1.18, -1.21, 1.19], ["Al", -1.2, 1.19, 1.19], ["Al", 1.19, 1.19, -1.21], ["P", 2.69, -0.03, 2.69], ["P", 2.69, 2.71, -0.04], ["P", -0.04, 2.71, 2.7], ["P", -2.72, 0.02, 2.69], ["P", 2.69, -2.72, 0.01], ["P", 0.01, -2.72, 2.69], ["P", 2.69, 0.02, -2.72], ["P", -2.72, 2.7, 0.02], ["P", -2.71, -2.72, -0.04], ["P", 0.02, 2.7, -2.73], ["P", -2.72, -0.03, -2.72], ["P", -0.03, -2.72, -2.72]]}}}, "notes": {"on all the methods": ["Charges from +4 to −2 were calculated, in a supercell of 48 atoms whose images lie 9.5 Å apart. There, at one mean-value k-point, away from Γ, VASP relaxed 96 defect structures with PBEsol, and then, with r²SCAN, the best at each charge that the defect held. A relaxation stops, often at its first step in the second functional, once it is predicted to gain under 4 meV more in the first or 8 meV in the second (16 after its first step), and that gain is counted. One that runs out of steps may have up to 50 meV left. The size correction (after Kumagai and Oba) uses a static permittivity of 10.0. Of the structures in PBEsol, 48 began from random distortions, at charges of +3, +2, +1, 0, −1 and −2. Where PBEsol left other forms near the best there, the lowest few were relaxed in r²SCAN too. Last, twelve in PBEsol began from the best structure of a nearby charge. That stage found no clearly lower state that is counted.", "Only the nearest neighbours are listed, so longer bonds may be left out.", "Every value leaves out spin–orbit coupling, which in r²SCAN narrows the host's gap by 0.02 eV (1%).", "The host was relaxed with its symmetry kept. On a coarser k-mesh that both codes took, VASP's gap with the supercell's PAW files differs from our DFT code's in HSE06 by +0.003 eV (+0.1%), and in DD-RSH-CAM by +0.009 eV (+0.4%).", "DD-RSH-CAM's share of exact exchange comes from the electronic permittivity in r²SCAN, and wasn't made self-consistent. Fitted to the screening in the random-phase approximation on r²SCAN's bands, its inverse range is 1.24 Å⁻¹.", "The search can still miss a lower structure. In 91 settled defects of a random sample, twelve further random starting structures at each charge that they held lowered the least energy at some Fermi level by over 0.1 eV in 11, in r²SCAN's first supercell. The median of those falls was 0.4 eV (17% of the gap), and the largest 1.9 eV. Counting unstable charges too, 27 of 424 states fell by over 0.1 eV. This record's values include no such further random structures.", "To scale any error here, 0.1 eV is 4.3% of this crystal's gap in HSE06. The tests and other runs of ours that the methods' notes cite mostly used earlier builds of the programs."], "on r²SCAN": ["Aligned by the mean electrostatic potential, HSE06's valence-band top lies 0.29 eV below r²SCAN's, and its conduction-band bottom 0.08 eV above r²SCAN's, whose gap is 1.94 eV with the supercell's settings. Unless it is said below, a deep level stays put while those edges move, so its depth changes by that edge's shift.", "With r²SCAN, VASP also relaxed the states that are stable or nearly so in a larger supercell, of 96 atoms whose images lie 13.4 Å apart, and corrected them likewise. That changed their energies by −0.10 eV at +2, −0.20 eV at +1, −0.15 eV at 0, −0.04 eV at −1, −0.10 eV at −1 with the hole trapped and −0.05 eV at −2. The results include those changes, while the structures and the relaxation that follows a capture are the first cell's. Any other charge takes the change of the nearest one that was repeated without a trapped carrier. Counting from the valence-band top, the first cell alone gave (+1/0) at 0.02 eV; (0/−1) at 0.58 eV; (−1/−2) at 1.25 eV.", "The level (0/−1) isn't settled, since if the localised hole comes out too deep, it comes out too near the valence band. The crossing (0/−2) doesn't depend on that, and lies 0.97 eV above the valence-band top. At the level (−1/−2) the hole is localised on a single B (one with 3 Al and 1 Ga neighbours). Its energy is taken from the orbital that it empties, in the distorted cell with that orbital filled, since r²SCAN would spread it out, and moves with the valence-band top from r²SCAN to HSE06.", "At a charge of −2, it has 1 Ga at 2.05 Å and 3 Al at 2.07 Å, where P had 1 Ga at 2.37 Å and 3 Al at 2.37 Å. At a charge of 0, with two unpaired electrons and 47% of the atoms' spin on one B, it has 1 Ga at 2.13 Å and 3 Al at 2.21 to 2.26 Å, where P had 1 Ga at 2.37 Å and 3 Al at 2.37 Å. At a charge of +1, with three unpaired electrons and 46% of the atoms' spin on one B, it has 1 Ga at 2.27 Å and 3 Al at 2.33 Å, where P had 1 Ga at 2.37 Å and 3 Al at 2.37 Å. At a charge of −1 the defect has the localised hole. 37% of its orbital is on one B, with 21% in all on two Al and 14% in all on two P nearby. The B's bond to Ga, of 2.05 Å, lengthens by 0.03 Å, and its 3 bonds to Al, of 2.07 Å, lengthen by between 0.04 and 0.10 Å.", "At a charge of +4 it or the atoms near it can rearrange, but the best such structure that was found misses being stable by 0.65 eV where it comes nearest: it has 3 P at 2.00 to 2.24 Å and 2 Al at 2.33 Å, where P had 1 Ga at 2.37 Å and 3 Al at 2.37 Å (of which 1 Ga is now 3.42 Å away and 1 Al is now 4.42 Å away), and lies 2.2 Å off the site, and one P atom has moved 0.9 Å towards the defect's site.", "These energies put the crystal 3 meV per atom above its competing phases of other formulas, which is within the functional's error, so it is taken as level with them, which narrows the chemical potentials' range or fixes them.", "The following capture's numbers are only for information, and aren't settled, since the carrier is loosely trapped, and in an earlier test in GaN such a one's emission came out 0.8 eV too low, or 23% of its gap. At a charge of −1 the defect can capture an electron from the conduction-band bottom, which frees 1.05 eV. The atoms then move, by 1.7 amu^½ Å in mass-weighted distance, and give 0.31 eV to phonons, so the emission peaks at 0.75 eV. Of that relaxation, 0.06 eV is the correction for the cell's size, mostly for the ions' polarisation beyond it. The motion and its forces are only those within the cell. By the forces that set off that motion, the phonons' mean energy is 46 meV, and so the Huang–Rhys factor is 6.7. That makes the band 0.28 eV wide at half its height in the cold, and 0.33 eV at 300 K. The two states' parabolas cross 0.45 eV up, which is the classical barrier to capture without light. Any error in HSE06's gap passes into these energies.", "These numbers aren't settled, and are only for information. Counted from the valence-band top, the runs put the level (0/−1) at 0.68 eV.", "At a charge of +3 and +2, where it isn't stable, the last carriers may be the band's own, which only so small a cell holds near the defect. The size correction reaches 1.7 eV in the first supercell, so the energy at a charge of +4 is less sure. The level (+1/0) lies inside r²SCAN's own valence band, and would leave the gap if it moved with that edge to HSE06's. In GaN, two holes that spread as far over their neighbours as this one still came out about 0.2 eV too deep, or 6% of its gap, in the larger supercell. The level (+1/0) lies so near the valence-band top that the charge +1 may not be stable. The charge −1 is stable by only 0.28 eV, which is within this method's error, so it may not be stable at all.", "The chemical potentials rest on energies at 0 K in r²SCAN, by our DFT code, of the elements, the host and any competing phases, each relaxed within its symmetry and searched for lower magnetic states in small cells. Those phases were picked from lists of known and predicted crystals by earlier calculations and learned potentials' estimates, so one may have been missed. Unmeasured cells that seem to be only the host with a little of the guest weren't counted."], "on HSE06": ["Our DFT code then relaxed the perfect cell and nine of the defect's structures in HSE06, on the same lattice. The perfect cell's atoms hardly moved. The valence-band top and the gap of 2.31 eV are HSE06's by our DFT code for the crystal's own cell, whose atoms were relaxed likewise, but on a k-mesh and with its symmetry kept. That hardly changed the gap.", "At each structure's end our DFT code searched for a lower electronic state, with the net spin free. The atoms were held in that search, so it can miss a state that is lower only once they have moved. For the states that count it found none more than 0.03 eV lower.", "With r²SCAN, VASP also relaxed the states that are stable or nearly so in a larger supercell, of 96 atoms whose images lie 13.4 Å apart, and corrected them likewise. That changed their energies by −0.10 eV at +2, −0.20 eV at +1, −0.15 eV at 0, −0.10 eV at −1 and −0.05 eV at −2. HSE06 wasn't run in that cell, and its energies at those charges are given the same changes. Any other charge takes the change of the nearest one that was repeated without a trapped carrier. Where its own hole is spread and not trapped, that state takes the change of the one without it.", "As the Fermi level rises through the gap, the defect's charge goes from 0 to −1, then −2. (0/−1) lies 0.55 eV above the valence-band top and 1.75 eV below the conduction-band bottom. (−1/−2) lies 1.19 eV above the valence-band top and 1.11 eV below the conduction-band bottom. No positive state was found to be stable in the gap (though +1 misses by under 0.01 eV).", "Counting from the valence-band top, the study from r²SCAN's energies, in the same gap, has (+1/0) at 0.08 eV; (0/−1) unsettled at 0.68 eV; (−1/−2) at 1.25 eV. That study's energy at a charge of −1 isn't plain r²SCAN's, whose self-interaction tends to spread a carrier. The trapped hole's energy is taken from its orbital, as calculated in the same structure without that carrier.", "At a charge of −2, it has 1 Ga at 2.05 Å and 3 Al at 2.07 Å, where P had 1 Ga at 2.37 Å and 3 Al at 2.37 Å. At a charge of −1, with one unpaired electron and 37% of the atoms' spin on one B, it has 1 Ga at 2.08 Å and 3 Al at 2.11 to 2.18 Å, where P had 1 Ga at 2.37 Å and 3 Al at 2.37 Å. At a charge of 0, with two unpaired electrons and 37% of the atoms' spin on one B, it has 1 Ga at 2.13 Å and 3 Al at 2.22 to 2.28 Å, where P had 1 Ga at 2.37 Å and 3 Al at 2.37 Å.", "At a charge of +2 it can rearrange, but the best such structure that was found misses being stable by 0.22 eV where it comes nearest: it has 1 P at 1.97 Å and 2 Al at 2.13 to 2.16 Å, where P had 1 Ga at 2.37 Å and 3 Al at 2.37 Å (of which 1 Ga is now 4.17 Å away and 1 Al is now 2.75 Å away), and lies 1.3 Å off the site, and one P atom has moved 1.0 Å towards the defect's site.", "The defect's own relaxation in HSE06 gained 0.01 eV at +4, 0.01 eV at +3, 0.06 eV at +2, 0.01 eV at +1, 0.01 eV at 0, 0.01 eV at −1 and 0.00 eV at −2. With self-interaction taken out, the study in r²SCAN traps a hole 1.25 eV from the valence-band top, at a charge of −1. Methods can differ by half an eV or more on such a carrier, even on one structure.", "At a charge of −1 the defect can capture an electron from the conduction-band bottom, which frees 1.11 eV. The atoms then move, by 1.7 amu^½ Å in mass-weighted distance, and give 0.36 eV to phonons, so the emission peaks at 0.76 eV. Of that relaxation, 0.06 eV is the correction for the cell's size, mostly for the ions' polarisation beyond it. The motion and its forces are only those within the cell. By the forces that set off that motion, the phonons' mean energy is 47 meV, and so the Huang–Rhys factor is 7.6. That makes the band 0.30 eV wide at half its height in the cold, and 0.36 eV at 300 K. The two states' parabolas cross 0.40 eV up, which is the classical barrier to capture without light. Any error in HSE06's gap passes into these energies. Stiff modes rule the phonons' mean energy, so the Huang–Rhys factor is a lower bound. This hybrid's light, as it's calculated here, wasn't checked against measurement."], "on DD-RSH-CAM": ["Our DFT code then relaxed the perfect cell and nine of the defect's structures in DD-RSH-CAM, on the same lattice. The perfect cell's atoms moved by up to 0.01 Å, which gained 0.01 eV, and the defect's structures were given the same moves beforehand. The valence-band top and the gap of 2.46 eV are DD-RSH-CAM's by our DFT code for the crystal's own cell, whose atoms were relaxed likewise, but on a k-mesh and with its symmetry kept. That widened the gap by 0.01 eV. DD-RSH-CAM's share of exact exchange falls from 100% at short range to 13% at long range, which is the inverse of the crystal's electronic permittivity, and is half way between at 0.4 Å.", "At each structure's end our DFT code searched for a lower electronic state, with the net spin free. The atoms were held in that search, so it can miss a state that is lower only once they have moved. For the states that count it found none more than 0.03 eV lower.", "With r²SCAN, VASP also relaxed the states that are stable or nearly so in a larger supercell, of 96 atoms whose images lie 13.4 Å apart, and corrected them likewise. That changed their energies by −0.10 eV at +2, −0.20 eV at +1, −0.15 eV at 0, −0.10 eV at −1 and −0.05 eV at −2. DD-RSH-CAM wasn't run in that cell, and its energies at those charges are given the same changes. Any other charge takes the change of the nearest one that was repeated without a trapped carrier. Where its own hole is spread and not trapped, that state takes the change of the one without it.", "As the Fermi level rises through the gap, the defect's charge goes from +1 to 0, then −1, then −2. (+1/0) lies 0.13 eV above the valence-band top and 2.33 eV below the conduction-band bottom. (0/−1) lies 0.68 eV above the valence-band top and 1.78 eV below the conduction-band bottom. (−1/−2) lies 1.30 eV above the valence-band top and 1.16 eV below the conduction-band bottom.", "Counting from the valence-band top, the study from r²SCAN's energies, in HSE06's gap of 2.3 eV, has (+1/0) at 0.08 eV; (0/−1) unsettled at 0.68 eV; (−1/−2) at 1.25 eV. That puts (+1/0) 2.23 eV and (−1/−2) 1.05 eV below HSE06's conduction-band bottom. That study's energy at a charge of −1 isn't plain r²SCAN's, whose self-interaction tends to spread a carrier. The trapped hole's energy is taken from its orbital, as calculated in the same structure without that carrier.", "At a charge of −2, it has 1 Ga at 2.06 Å and 3 Al at 2.07 Å, where P had 3 Al at 2.37 Å and 1 Ga at 2.38 Å. At a charge of −1, with one unpaired electron and 37% of the atoms' spin on one B, it has 1 Ga at 2.09 Å and 3 Al at 2.11 to 2.17 Å, where P had 3 Al at 2.37 Å and 1 Ga at 2.38 Å. At a charge of 0, with two unpaired electrons and 37% of the atoms' spin on one B, it has 1 Ga at 2.15 Å and 3 Al at 2.22 to 2.27 Å, where P had 3 Al at 2.37 Å and 1 Ga at 2.38 Å. At a charge of +1, with three unpaired electrons and 38% of the atoms' spin on one B, it has 1 Ga at 2.30 Å and 3 Al at 2.33 Å, where P had 3 Al at 2.37 Å and 1 Ga at 2.38 Å.", "At a charge of +4 it can rearrange, but the best such structure that was found misses being stable by 0.10 eV where it comes nearest: it has 3 P at 2.00 to 2.25 Å and 2 Al at 2.33 Å, where P had 3 Al at 2.37 Å and 1 Ga at 2.38 Å (of which 1 Ga is now 3.42 Å away and 1 Al is now 4.41 Å away), and lies 2.2 Å off the site, and one P atom has moved 0.9 Å towards the defect's site.", "The defect's own relaxation in DD-RSH-CAM gained 0.01 eV at +4, 0.01 eV at +3, 0.06 eV at +2, 0.01 eV at +1, 0.01 eV at 0, 0.01 eV at −1 and 0.00 eV at −2. With self-interaction taken out, the study in r²SCAN traps a hole 1.25 eV from the valence-band top, at a charge of −1. Methods can differ by half an eV or more on such a carrier, even on one structure.", "At a charge of −1 the defect can capture an electron from the conduction-band bottom, which frees 1.16 eV. The atoms then move, by 1.8 amu^½ Å in mass-weighted distance, and give 0.36 eV to phonons, so the emission peaks at 0.81 eV. Of that relaxation, 0.06 eV is the correction for the cell's size, mostly for the ions' polarisation beyond it. The motion and its forces are only those within the cell. By the forces that set off that motion, the phonons' mean energy is 46 meV, and so the Huang–Rhys factor is 7.7. That makes the band 0.30 eV wide at half its height in the cold, and 0.36 eV at 300 K. The two states' parabolas cross 0.46 eV up, which is the classical barrier to capture without light. Any error in DD-RSH-CAM's gap passes into these energies. Stiff modes rule the phonons' mean energy, so the Huang–Rhys factor is a lower bound. This hybrid's light, as it's calculated here, wasn't checked against measurement."]}, "run_times": ["HSE06 single point, with a search for lower states, in our DFT code, 2 runs (48 atoms): 40 to 61 s each on 8 vCPUs (AMD EPYC, Intel Xeon).", "HSE06 relaxation, with a search for lower states, in our DFT code, 10 runs (48 atoms): 26 to 500 s each on 8 vCPUs (AMD EPYC, Intel Xeon).", "HSE06 band edges of the host in our DFT code (8 atoms): 6 s on 16 vCPUs (AMD EPYC).", "HSE06 relaxation of the host's own cell in our DFT code (8 atoms): 13 s on 8 vCPUs (AMD EPYC).", "HSE06 band edges of the host in our DFT code (8 atoms): 11 s on 8 vCPUs (AMD EPYC).", "DD-RSH-CAM single point, with a search for lower states, in our DFT code, 2 runs (48 atoms): 54 to 70 s each on 8 vCPUs (AMD EPYC, Intel Xeon).", "DD-RSH-CAM relaxation, with a search for lower states, in our DFT code, 10 runs (48 atoms): 40 to 546 s each on 8 vCPUs (AMD EPYC, Intel Xeon).", "DD-RSH-CAM band edges of the host in our DFT code (8 atoms): 5 s on 16 vCPUs (AMD EPYC).", "DD-RSH-CAM relaxation of the host's own cell in our DFT code (8 atoms): 17 s on 8 vCPUs (AMD EPYC).", "DD-RSH-CAM band edges of the host in our DFT code (8 atoms): 25 s on 8 vCPUs (Intel Xeon).", "HSE06 single point of a reference in our DFT code, 2 runs (4 to 12 atoms): 9 to 18 s each on 8 vCPUs (AMD EPYC).", "r²SCAN single point, with a search for lower states, in our DFT code, 5 runs (48 atoms): 19 to 127 s each on 8 vCPUs (AMD EPYC, Intel Xeon).", "r²SCAN single point of a reference in our DFT code, 2 runs (4 to 12 atoms): 3 to 5 s each on 8 vCPUs (AMD EPYC)."]}